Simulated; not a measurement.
{"formula": "MoCrCo2", "space_group": "P4/mmm", "property": "relaxed structure and formation energy", "method": {"name": "r²SCAN", "program": "dft", "known_error": "On magnetic metals in our tests, it missed measured formation enthalpies by 0.08 eV per atom and volumes by 2% on average. Its competing phases and elements may have used any of our builds. Put on one zero, their energies agreed within 0.13 meV per atom in nine of ten, but about one magnetic run in fifty ended in another state."}, "notes": ["A learned potential took the relaxation's first steps, and DFT finished it. No distortion of lower symmetry was looked for, except any that an order of spins or orbitals brings, so the crystal may be unstable against one.", "The hull is built from a list of measured and predicted phases of these elements, in the same method. Most of those were relaxed by a learned potential and then loosely by DFT, which in a few left the potential's cell as it was.", "In our tests the cohesive energies of 22 transition metals missed by 0.4 eV per atom on average, and a compound carries its elements' errors in proportion.", "The states at the Fermi level are averaged over about 0.1 eV.", "The formation energy is relative to bcc Mo, antiferromagnetic bcc Cr and ferromagnetic fcc Co (lower in r²SCAN than its usual form).", "Our list of phases has no other structure of this formula, so none was compared.", "r²SCAN puts the magnetic metals Cr, Fe and Co too low in energy beside many of their compounds, so one that has been made can seem unstable, most of all where that element is among its competing phases. In our tests, the formation energies of CoSb, Co₂P, Zr₂Co, HfCo₂, FeGe, FeSi and Cr₃Si lay about 0.1 to 0.2 eV per atom above measured ones, but those of Pt's alloys with Cr or Fe (CrPt₃, FePt, FePt₃ and Fe₃Pt) lay about as far below.", "r²SCAN can give a metal moments that are too large, or that the real one lacks, and can choose the wrong order."], "values": {"formation_energy_eV_per_atom": 0.195, "energy_above_hull_meV_per_atom": 195, "cohesive_energy_eV_per_atom": 4.45, "band_gap_eV": 0.0, "states_at_fermi_level_per_eV_per_atom": 0.64, "unenhanced_sommerfeld_coefficient_mJ_per_K2_per_mol_of_atoms": 1.51, "density_g_per_cm3": 9.0, "volume_Å3_per_atom": 12.26, "magnetic_order": "ferrimagnetic", "kind_of_order_is_decided_in_this_method": true, "net_moment_μB_per_formula_unit": 1.12, "dimensions_of_bonding": 3, "is_polar": false, "nearest_neighbours_Å": {"Cr–Co": 2.57, "Mo–Co": 2.57}, "neighbours": {"Mo": "8 Co at 2.57 Å and 4 Cr at 2.62 Å [cuboctahedron]", "Cr": "8 Co at 2.57 Å and 4 Mo at 2.62 Å [cuboctahedron]", "Co": "4 Mo at 2.57 Å, 4 Cr at 2.57 Å and 4 Co at 2.62 Å [cuboctahedron]"}, "shortest_distances_of_other_pairs_Å": {"Mo–Mo": 3.57, "Cr–Cr": 3.57}, "lowest_mixture_of_other_formulas": [{"formula": "Co", "share_of_atoms": 0.5}, {"formula": "Cr", "share_of_atoms": 0.25}, {"formula": "Mo", "share_of_atoms": 0.25}], "energy_above_that_mixture_meV_per_atom": 195}, "structure": {"cell": {"a": 3.706, "c": 3.57}, "sites": [["Mo", "1a", 0, 0, 0], ["Cr", "1c", 0.5, 0.5, 0], ["Co", "2e", 0, 0.5, 0.5]], "relaxed_in": "r²SCAN", "before_relaxation": {"source": "a calculated one from the Alexandria database", "space_group": "P4/mmm", "cell": {"a": 3.626, "c": 3.637}, "sites": [["Mo", "1a", 0, 0, 0], ["Cr", "1c", 0.5, 0.5, 0], ["Co", "2e", 0, 0.5, 0.5]]}}, "run_times": {"relaxation_and_ground_state": ["The learned potential PET-OMat, first guess at the structure, which DFT may not use (4 atoms): 15 s on 4 vCPUs (AMD EPYC).", "r²SCAN single point, 7 runs (4 atoms, spin-polarised): from 14 s (600 k-points, light settings) to 1.7 min (640 k-points, light settings) on 4 vCPUs (Intel Xeon), summing to 6.0 min.", "r²SCAN relaxation, 4 runs (4 atoms, spin-polarised): from 16 s (686 k-points, 6 steps) to 37 s (686 k-points, 9 steps) on 4 vCPUs (Intel Xeon), summing to 2.0 min.", "r²SCAN relaxation, 10 runs (spin-polarised): from 10 s (8 atoms, 392 k-points, 4 steps) to 34 s (8 atoms, 2,250 k-points, 4 steps) on 16 vCPUs, summing to 3.2 min.", "r²SCAN single point, 24 runs: from 7 s (4 atoms, 640 k-points, light settings) to 52 s (8 atoms, 320 k-points, spin-polarised, light settings) on 4 vCPUs (Intel Xeon), summing to 8.9 min.", "r²SCAN single point (8 atoms, 2,250 k-points, spin-polarised): 27 s on 16 vCPUs (Intel Xeon).", "r²SCAN single point with band energies (8 atoms, 968 k-points, bands at 214 k-points, spin-polarised): 15 s on 16 vCPUs (Intel Xeon).", "Together these used 2.2 vCPU-hours."]}}